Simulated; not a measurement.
{"formula": "Rb2Bi2S3F2", "space_group": "C2/m", "property": "Bader charges", "method": {"name": "r²SCAN+rVV10, with Bader's analysis of the density", "program": "our DFT code", "known_error": "In our tests on over 100 crystals, our DFT code's and VASP's mean charges of an element differed by 0.01 e in the median, and by about 0.3 e at most, in perchlorates, where our DFT code's match a calculation with all the electrons."}, "notes": ["A Bader charge is not an oxidation state: in a salt it's usually smaller, and in an alloy it also counts how the atoms share the space.", "Our own script averages the atoms' charges, and gives any maximum of the density on a bond between two like atoms of a non-metal or metalloid to those atoms.", "The values leave out spin–orbit coupling.", "The remaining notes are on the crystal's structure and ground state.", "Without spin–orbit coupling, the gap in r²SCAN+rVV10 of a compound of Pb, Bi or Po can be far wider than the real one, as it is in PbTe and Bi₂Te₃.", "With spin–orbit coupling a gap in r²SCAN+rVV10 is usually too narrow, so it needn't be nearer the real one than the gap without."], "values": {"mean_charges_e": {"Rb": 0.86, "Bi": 1.53, "S": -1.05, "F": -0.8}, "mean_basin_volumes_Å3": {"Rb": 26.1, "Bi": 21.3, "S": 32.0, "F": 15.9}}, "structure": {"cell": {"a": 13.872, "b": 4.01, "c": 9.614, "beta": 123.61}, "sites": [["Rb", "4i", 0.0872, 0, 0.4032], ["Bi", "4i", 0.3265, 0, 0.9052], ["S", "2a", 0, 0, 0], ["S", "4i", 0.3391, 0, 0.2221], ["F", "4i", 0.3113, 0, 0.6628]], "relaxed_in": "r²SCAN+rVV10", "starting_structure": "a calculated one, made by putting other elements into a structure from the Materials Project or the Crystallography Open Database and relaxing it with the learned potential PET-OMat"}, "ground_state": {"method": "r²SCAN+rVV10", "program": "our DFT code", "energy_above_hull_meV_per_atom": 0, "magnetic_order": "none"}, "run_times": {"this_property": ["Our DFT code, r²SCAN+rVV10 single point with Bader charges (9 atoms, 200 k-points): 11 s on 16 vCPUs (Intel Xeon)."]}}